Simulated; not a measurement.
{"formula": "C10H16Br6In2P2", "space_group": "Pm", "property": "refractive index and optical absorption", "method": {"name": "r²SCAN+rVV10 by independent particles, moved to HSE06's gap, without excitons, local fields, phonons or spin–orbit coupling", "program": "dft", "known_error": "In our tests on three crystals of molecules or rare-gas atoms the refractive index was 6 to 9% too high, partly because their relaxed cells are denser than the measured ones."}, "notes": ["The onsets rest on HSE06's gap, which is too narrow in such crystals, and leave out excitons, which lower a real edge and so take back much of that error, or reverse it. In our two tests, that gap lay 0.3 and 0.4 eV above the measured edge of absorption.", "The remaining notes are on the crystal's structure and ground state.", "In a crystal of molecules, the gap in r²SCAN+rVV10 was typically 35 to 45% narrower than by G₀W₀ in our tests."], "structure": {"cell": {"a": 6.992, "b": 10.488, "c": 7.943, "beta": 95.79}, "sites": [["In", "1a", 0.003, 0, 0.0015], ["In", "1b", 0.1297, 0.5, 0.2879], ["C", "2c", 0.3987, 0.0662, 0.4438], ["C", "2c", 0.5323, 0.1324, 0.5509], ["C", "2c", 0.6664, 0.0672, 0.6617], ["C", "2c", 0.6953, 0.2883, 0.8861], ["C", "2c", 0.9921, 0.2383, 0.6629], ["P", "2c", 0.8328, 0.1633, 0.7986], ["H", "2c", 0.077, 0.1658, 0.6059], ["H", "2c", 0.0884, 0.3028, 0.7383], ["H", "2c", 0.2961, 0.1184, 0.3588], ["H", "2c", 0.5313, 0.2358, 0.5475], ["H", "2c", 0.5865, 0.2467, 0.9585], ["H", "2c", 0.6257, 0.3482, 0.7853], ["H", "2c", 0.793, 0.346, 0.9705], ["H", "2c", 0.9078, 0.2917, 0.5631], ["Br", "1a", 0.3536, 0, 0.9618], ["Br", "1a", 0.8874, 0, 0.2865], ["Br", "1b", 0.3269, 0.5, 0.5724], ["Br", "1b", 0.7764, 0.5, 0.3245], ["Br", "2c", 0.2128, 0.3089, 0.1166]], "relaxed_in": "r²SCAN+rVV10", "starting_structure": "a measured one from the Crystallography Open Database"}, "values": {"refractive_index_at_long_wavelengths": 1.78, "electronic_permittivity": 3.18, "refractive_index_at_589_nm": 1.83, "refractive_index_at_589_nm_by_polarisation": {"at 36° from c": 1.78, "along b": 1.84, "at 42° from a": 1.86}, "birefringence_at_long_wavelengths": 0.072, "birefringence_at_589_nm": 0.082, "abbe_number": 24, "onset_of_direct_absorption_at_1_per_μm_eV": 4.61, "onset_above_band_gap_eV": 0.08, "onset_of_direct_absorption_at_10_per_μm_eV": 4.84, "direct_absorption_at_589_nm_per_μm": 0, "efficiency_of_an_ideal_solar_cell_0.5_μm_thick_by_direct_absorption_percent": 0.0}, "ground_state": {"method": "r²SCAN+rVV10", "program": "dft", "energy_above_hull_meV_per_atom": 64, "magnetic_order": "none"}, "notes_on_the_results": {"notes": ["Every transition is moved up by 0.73 eV, which makes the least direct gap 4.61 eV, as in HSE06. The band gap in HSE06 is 4.53 eV, and without phonons nothing is absorbed between the two.", "The transition across r²SCAN+rVV10's least direct gap, at Γ, is weak: its Kane energy 2|p|²/m is 0.35 eV, as a mean over polarisations. The first transition at that point whose mean Kane energy is 1 eV or more lies 0.26 eV higher.", "Some polarisation reaches 1 per μm at 4.61 eV, and at 4.76 eV all of them do, a spread of 0.16 eV. The first polarisation lies along b and the last at 6° from c, 90° apart.", "Up to 12 eV, the mean ε₂, smoothed by 0.1 eV, has peaks of 3.3 at 5.5 eV, 3.8 at 6.7 eV, 2.6 at 8.0 eV and 3.3 at 9.4 eV."]}, "run_times": {"this_property": ["HSE06 single point with band energies (36 atoms, 12 k-points, bands at 6 k-points): 51 s on 16 vCPUs (Intel Xeon).", "r²SCAN+rVV10 single point with independent-particle optics (36 atoms, 36 k-points, 18-point k-mesh for the optics, 185 bands, k·p interpolation between the k-points): 41 s on 16 vCPUs (Intel Xeon).", "r²SCAN+rVV10 single point with independent-particle optics (36 atoms, 36 k-points, 1 k-point for the optics, 66 empty bands): 44 s on 16 vCPUs (Intel Xeon).", "Together these used 36 vCPU-minutes."]}}